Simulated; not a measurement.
{"formula": "MgAs2S4", "space_group": "C2/m", "property": "electric field gradients and quadrupole couplings", "method": {"name": "r²SCAN+rVV10", "program": "dft", "known_error": "In our tests on 74 crystals, 83 quadrupole couplings of various elements lay typically 10% from the measured ones, and within 25% four times in five, though small ones can be far off."}, "notes": ["The gradients are for atoms at rest. Vzz is the tensor's principal value of largest size. A coupling is the size of eQVzz/h, for the isotope's tabulated quadrupole moment Q (Stone, IAEA, INDC(NDS)-0833, 2021). A site's number counts its element's sites in the structure's order."], "caution": "The crystal's structure or ground state is in some doubt; see the notes after the results.", "values": {"sites": {"Mg": {"Vzz_1e21_V_per_m2": 1.09, "asymmetry": 0.23, "isotope": "25Mg", "quadrupole_coupling_size_MHz": 5.23, "highest_NQR_line_MHz": 1.55}, "As": {"Vzz_1e21_V_per_m2": -18.4, "asymmetry": 0.23, "Vzz_axis": "at 36° to its shortest bond (to S)", "isotope": "75As", "quadrupole_coupling_size_MHz": 139, "highest_NQR_line_MHz": 69.8}, "S1": {"Vzz_1e21_V_per_m2": -18.0, "asymmetry": 0.4, "isotope": "33S", "quadrupole_coupling_size_MHz": 30.2, "highest_NQR_line_MHz": 15.5}, "S2": {"Vzz_1e21_V_per_m2": 17.9, "asymmetry": 0.12, "isotope": "33S", "quadrupole_coupling_size_MHz": 30.1, "highest_NQR_line_MHz": 15.1}}}, "structure": {"cell": {"a": 15.649, "b": 3.544, "c": 5.628, "beta": 103.86}, "sites": [["Mg", "2a", 0, 0, 0], ["As", "4i", 0.3111, 0, 0.8886], ["S", "4i", 0.1486, 0, 0.341], ["S", "4i", 0.4248, 0, 0.2056]], "relaxed_in": "r²SCAN+rVV10", "starting_structure": "a calculated one from the Alexandria database"}, "ground_state": {"method": "r²SCAN+rVV10", "program": "dft", "energy_above_hull_meV_per_atom": 53, "magnetic_order": "none"}, "notes_on_the_results": {"notes": ["By Löwdin's projections, As's p orbital along the axis of Vzz holds 1.09 electrons, and the two across it 0.85 each on average. These counts move charge from anions to cations, so they compare only between sites with like neighbours, and to about 0.03 electron. In our tests such counts followed large changes of a gradient, but not always those of about 10%.", "The remaining notes are on the crystal's structure and ground state.", "At its size, the gap in r²SCAN+rVV10 is typically 20 to 40% too narrow, by our tests, and can be under half the real one."]}, "run_times": {"this_property": ["r²SCAN+rVV10 single point with electric field gradients (7 atoms, 288 k-points): 13 s on 4 vCPUs (AMD EPYC).", "r²SCAN+rVV10 single point (7 atoms, 288 k-points): 29 s on 4 vCPUs (AMD EPYC).", "Together these used 2.8 vCPU-minutes."]}}